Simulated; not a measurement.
{"formula": "Li3CuI4", "space_group": "I-42m", "property": "spin–orbit splittings at the band edges", "method": {"name": "r²SCAN with spin–orbit coupling", "program": "dft", "known_error": "In our tests on 11 semiconductors with no atom heavier than tellurium, r²SCAN's split-off energies were typically 5% under the measured ones (in Carrier and Wei, arXiv:cond-mat/0403409), while its gaps are usually too narrow, and its spin splittings have had only one test against measurement (Sakano et al., arXiv:1205.3005)."}, "notes": ["The bands, and so the gap, were made self-consistent with spin–orbit coupling, with no atom moved.", "The remaining notes are on the crystal's structure and ground state.", "r²SCAN binds monovalent Cu in halides too weakly against divalent Cu and the metal, by 0.3 to 0.5 eV for each Cu atom in our tests against measurement. So it makes the real CuCl, CuBr and CuI unstable, and halides with less Cu too stable.", "r²SCAN+rVV10 puts Cu's and Ag's filled d levels too high, so such a compound's gap is typically 1 to 2 eV too narrow, and can close.", "With spin–orbit coupling a gap in r²SCAN+rVV10 is usually too narrow, so it needn't be nearer the real one than the gap without."], "values": {"r²SCAN_gap_without_the_coupling_eV": 3.45, "r²SCAN_gap_with_the_coupling_eV": 3.34, "valence_top_at": "Γ", "conduction_bottom_at": "Γ", "valence_split_off_energy_eV": 0.23, "valence_spin_splitting_meV": 0, "conduction_spin_splitting_meV": 0, "conduction_spin_splitting_coefficient_α_eV_Å": "under 0.05"}, "structure": {"cell": {"a": 6.257, "c": 12.467}, "sites": [["Li", "2a", 0, 0, 0], ["Li", "4d", 0, 0.5, 0.25], ["Cu", "2b", 0, 0, 0.5], ["I", "8i", 0.2411, 0.2411, 0.3786]], "relaxed_in": "r²SCAN+rVV10", "starting_structure": "a calculated one from the Alexandria database"}, "ground_state": {"method": "r²SCAN+rVV10", "program": "dft", "energy_above_hull_meV_per_atom": 20, "magnetic_order": "none"}, "notes_on_the_results": {"notes": ["Without the coupling, the valence edge at Γ has three levels within 5.9 meV. With it, the second pair of levels there lies 1.2 meV lower than the first, and the third 235 meV lower. That fits one threefold level which the crystal field has split, with a split-off energy of 234 meV, though the levels' orbitals weren't examined.", "Without the coupling, the conduction edge isn't a threefold level that lies clear of the other bands, so it gets no split-off energy.", "Spins at the valence edge: the band's two branches lie within 1 meV of each other. At Γ the level is fourfold, or nearly, so no one linear coefficient describes it.", "Spins at the conduction edge: the band's two branches lie within 1 meV of each other. Near Γ they have no splitting that is linear in k, or one with a coefficient under 0.05 eV Å. The fit gives about 0.021, which is too small to be resolved here."]}, "run_times": {"this_property": ["r²SCAN single point, 2 runs (8 atoms): 9 s (36 k-points) and 10 s (147 k-points) on 4 vCPUs (Intel Xeon).", "r²SCAN single point with band energies, 2 runs (8 atoms, 36 k-points): 7 s (bands at 10 k-points) and 10 s (bands at 39 k-points) on 4 vCPUs (Intel Xeon).", "r²SCAN+SOC single point with band energies (8 atoms, 36 k-points, with a search for the band edges over many further k-points): 30 s on 16 vCPUs (Intel Xeon).", "Together these used 10 vCPU-minutes."]}}